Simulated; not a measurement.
{"formula": "La2O3", "space_group": "Ia-3", "property": "a dopant's or impurity's charge states, levels and formation energy", "of": {"defect": "Er on La's site", "site": ["La", "8a", 0, 0, 0]}, "series": ["Guests on La's site in La2O3 (Ia-3)", "Er on La's site in different crystals"], "results": {"r²SCAN": {"method": {"name": "r²SCAN supercell at one k-point, searched from several starting structures in PBEsol, corrected for its size, and set against HSE06's band edges, with the energies of the states that are stable or nearly so from a larger supercell of 160 atoms, with the 4f electrons of Er held in the core, as many as Er³⁺ has", "program": "VASP 6.6.1 for the supercells and the alignment of the band edges, and our DFT code for the host's permittivities, gap in HSE06 and competing phases, with our own scripts for the search, the relaxations and the size correction", "known_error": "As it's run here, against 16 measured levels of s and p elements on a site (12 in Si or Ge), this method was 0.09 eV off on average, or 7% of the gap (34% at worst), where guessing mid-gap is 31% off. That passed our mark. It gave no value for 2 more. The tests of the method as it's run here weren't blind: the calculation, and our rules for which values count, were refined after results on those cases had been seen, though nothing was fitted to them. Any level at which the 4f shell of Er gains or loses an electron is missing, and so is any charge that needs one. Localised holes have come out as much as 0.8 eV too deep, which for Zn in Ga₂O₃ was 108% of the measured depth. Formation energies were checked only for 8 interstitial 3d metals in Si, and were 0.43 eV (16%) from measured ones on average, and mostly too low.", "formation_energies": "They are VASP's, all raised by 0.17 eV, which is our DFT code's difference from it on single points at a charge of 0, each with its own elements. That is because VASP's PAW files here are lighter."}, "values": {"host_band_gap_in_HSE06_eV": 4.92, "stable_charges": [1, 0, -1], "further_charges_may_be_stable": true, "transition_levels": [{"charges": "+1/0", "rests_on": "the carrier's orbital in the distorted cell without it, which avoids self-interaction", "above_valence_band_eV": 0.58, "below_conduction_band_eV": 4.34, "kind": "hole localised at the defect"}, {"charges": "0/-1", "above_valence_band_eV": 4.58, "below_conduction_band_eV": 0.34}], "formation_energy_with_fermi_level_at_valence_band_top_eV": {"+1": -0.69, "0": -0.11, "-1": 4.48}, "formation_energy_with_fermi_level_in_mid_gap_eV": -0.11, "growth_for_these_energies": {"chemical_potentials_from_elements_at_0_K_eV": {"Er": 0.0, "La": 0.0}}, "unpaired_electrons_outside_4f_shells": {"+1": 1, "0": 0, "-1": 1}, "capture_of_a_carrier": {"charge_before": 1, "captures": "electron", "zero_phonon_line_eV": 4.34, "relaxation_energy_eV": 1.09, "mean_phonon_energy_meV": 45, "huang_rhys_factor": 24.6, "classical_barrier_to_nonradiative_capture_eV": 2.4, "emission_peak_if_radiative_eV": 3.24, "emission_width_at_300_K_eV": 0.62}}, "bader_charges": {"method": "Bader's partition of r²SCAN's density in our DFT code, on VASP's structures and spins, in units of e. They are usually much smaller than formal charges.", "doubt": "For this defect, or for many in silicon, our DFT code warned of the partition, or left some electrons in basins without a nucleus. So all these charges may be far off.", "by_the_cell's_charge": {"+2": {"guest": 2.16, "atom_that_it_replaces": 2.11, "nearest_neighbours": [{"element": "O", "count": 6, "mean_charge": -1.2, "in_the_perfect_crystal": -1.4}]}, "0": {"guest": 2.19, "atom_that_it_replaces": 2.11, "nearest_neighbours": [{"element": "O", "count": 6, "mean_charge": -1.42, "in_the_perfect_crystal": -1.4}]}, "−1": {"guest": 2.18, "atom_that_it_replaces": 2.11, "nearest_neighbours": [{"element": "O", "count": 6, "mean_charge": -1.42, "in_the_perfect_crystal": -1.4}]}}}, "second_code": {"method": "Our DFT code repeated the stable states in r²SCAN as single points on VASP's structures and spins, with its own PAW files and its own energies of the elements. It then searched each for a lower electronic state, with the spin free and the atoms held. The structures, the band edges, any change in a larger supercell and any hydrogen-like estimate are taken from the first calculation, so those aren't checked. For a localised carrier only the closed shell at its structure was repeated, since its energy is taken from that.", "levels_above_valence_band": {"(+1/0)": {"VASP_eV": 0.58, "dft_eV": 0.55, "difference_as_percent_of_the_gap": -0.7}, "(0/−1)": {"VASP_eV": 4.58, "dft_eV": 4.59, "difference_as_percent_of_the_gap": 0.1}}, "formation_energy_from_the_elements_in_mid_gap": {"VASP_eV": -0.27, "dft_eV": -0.11, "difference_as_percent": 60.6}, "search_by_charge": {"+2": "It found no state more than 0.05 eV lower.", "0": "It found no state more than 0.05 eV lower.", "−1": "It found no state more than 0.05 eV lower."}}}, "HSE06": {"method": {"name": "HSE06 supercell at one k-point, with the atoms relaxed from where r²SCAN left them after a search in PBEsol, and also from where the other hybrid did, and corrected for its size, with r²SCAN's changes of energy in a larger supercell of 160 atoms, with the 4f electrons of Er held in the core, as many as Er³⁺ has", "program": "Our DFT code, after the semilocal runs in VASP 6.6.1, with our own scripts for the search, the relaxations and the size correction", "known_error": "As it's run here, against 18 measured levels of s and p elements on a site (13 in Si or Ge), this method was 0.08 eV off on average, or 9% of the gap (36% at worst), and mostly too high, where guessing mid-gap is 32% off. That passed our mark. The tests of the method as it's run here weren't blind: the calculation, and our rules for which values count, were refined after results on those cases had been seen, though nothing was fitted to them. Any level at which the 4f shell of Er gains or loses an electron is missing, and so is any charge that needs one. It usually binds a localised hole less deeply than the study in r²SCAN does."}, "values": {"host_band_gap_eV": 4.94, "stable_charges": null, "transition_levels": [{"charges": "0/-1", "above_valence_band_eV": 4.69}]}}, "DD-RSH-CAM": {"method": {"name": "DD-RSH-CAM supercell at one k-point, with the atoms relaxed from where r²SCAN left them after a search in PBEsol, and also from where the other hybrid did, and corrected for its size, with r²SCAN's changes of energy in a larger supercell of 160 atoms, with the 4f electrons of Er held in the core, as many as Er³⁺ has", "program": "Our DFT code, after the semilocal runs in VASP 6.6.1, with our own scripts for the search, the relaxations and the size correction", "known_error": "As it's run here, against 16 measured levels of s and p elements on a site (13 in Si or Ge), this method was 0.10 eV off on average, or 10% of the gap (42% at worst), and mostly too high, where guessing mid-gap is 31% off. That passed our mark. It gave no value for 2 more. The tests of the method as it's run here weren't blind: the calculation, and our rules for which values count, were refined after results on those cases had been seen, though nothing was fitted to them. Any level at which the 4f shell of Er gains or loses an electron is missing, and so is any charge that needs one. Localised holes have come out over 1 eV too deep, which for Li in MgO is over 150% of the measured depth."}, "values": {"host_band_gap_eV": 6.22, "stable_charges": null, "transition_levels": [{"charges": "0/-1", "above_valence_band_eV": 5.6, "below_conduction_band_eV": 0.62}]}}}, "formation_energy_from_the_elements_in_mid_gap": {"about": "The guest comes from its element at 0 K, and any atom that it replaces returns to its own, so no compound limits their chemical potentials. The Fermi level is in the middle of HSE06's gap, and each method has its own lowest charge there. The elements have r²SCAN's structures and magnetic orders in each method, but for weak moments and moves worth under 0.05 eV, and any change that r²SCAN found in a larger supercell is added in each. Unless it's noted otherwise, the r²SCAN and rev-vdW-DF2 values are VASP's, shifted by our DFT code's difference from it on single points in r²SCAN. The HSE06 value comes from the same code and supercells as its levels, with no dispersion forces. The rev-vdW-DF2 value comes from single points in VASP on r²SCAN's structures and spins, at each charge within 0.5 eV of the lowest in r²SCAN. HSE06's and rev-vdW-DF2's formation energies haven't been checked against measurements. HSE06's value rests on elemental La, and a hybrid is poorly suited to a metal with partly filled d bands. The 4f electrons of Er are held in the core, in the metal too, which may move all these values alike by some tenths of an eV.", "r²SCAN": {"program": "VASP, shifted towards our DFT code", "charge": 0, "energy_eV": -0.11}, "HSE06": {"program": "our DFT code", "charge": 0, "energy_eV": -0.01, "by_charge_with_fermi_level_at_valence_band_top_eV": {"0": -0.01, "−1": 4.68}}, "rev-vdW-DF2": {"program": "VASP, shifted towards our DFT code", "charge": 0, "energy_eV": -0.04}, "agreement": {"on_the_sign": "too near zero to tell", "spread_eV": 0.1}}, "explaining_quantities": {"about": "These are for the first supercell, and the charges that came out stable, except those whose energy is only an estimate. Each functional relaxes from the last one's structure, and stops once it's predicted to gain under 8 meV more (16 in r²SCAN, after its first step), so distances may be a few hundredths of an Å off its own minimum, or still the last one's. One k-point can split bonds that should be equal, by as much as 6% for a soft centre in a narrow gap, and so a splitting of that size doesn't show a real distortion. A guest's move off its site may be false too. Orbitals are Kohn–Sham ones at the supercell's one k-point, which misses the band edges, and count from that functional's own valence-band top with no correction for the cell's charge, so they aren't transition levels. The nearest atoms needn't all be bonded.", "host_band_edges_on_r²SCAN's_structure_with_the_mean_potentials_aligned": {"r²SCAN": {"valence_band_top_eV": 0.0, "conduction_band_bottom_eV": 3.9}, "HSE06": {"valence_band_top_eV": -0.68, "conduction_band_bottom_eV": 4.25}}, "host_static_permittivity_in_r²SCAN_principal_values": [17.3, 17.3, 17.3], "r²SCAN": {"moments_and_shares": "within VASP's atomic spheres", "nearest_atoms_of_the_replaced_atom_Å": {"O": [2.45, 2.45, 2.45, 2.45, 2.45, 2.45]}, "by_charge": {"+2": {"is_settled": false, "nearest_atoms_Å": {"O": [2.15, 2.15, 2.29, 2.3, 2.3, 2.32]}, "guest_off_its_site_Å": 0.36, "largest_move_of_a_host_atom_Å": 0.87, "the_cell's_moment_μB": 0, "highest_filled_orbital": {"eV": -0.1, "percent_on_the_guest": 0}, "lowest_empty_orbital": {"eV": 3.1, "percent_on_the_guest": 0}}, "+1": {"nearest_atoms_Å": {"O": [2.23, 2.24, 2.3, 2.31, 2.32, 2.33]}, "guest_off_its_site_Å": 0.15, "largest_move_of_a_host_atom_Å": 0.32, "percent_of_the_trapped_carrier_on_the_guest": 2}, "0": {"no_atom_moved_in_this_functional": true, "nearest_atoms_Å": {"O": [2.32, 2.32, 2.32, 2.32, 2.32, 2.32]}, "guest_off_its_site_Å": 0.0, "largest_move_of_a_host_atom_Å": 0.15, "the_cell's_moment_μB": 0, "highest_filled_orbital": {"eV": -0.07, "percent_on_the_guest": 0}, "lowest_empty_orbital": {"eV": 4.09, "percent_on_the_guest": 2}}, "-1": {"nearest_atoms_Å": {"O": [2.26, 2.3, 2.31, 2.31, 2.31, 2.32]}, "guest_off_its_site_Å": 0.02, "largest_move_of_a_host_atom_Å": 0.24, "the_cell's_moment_μB": 1, "moment_on_the_guest_μB": 0.0, "highest_filled_orbital": {"eV": 3.35, "percent_on_the_guest": 1}, "lowest_empty_orbital": {"eV": 4.09, "percent_on_the_guest": 2}}}}, "HSE06": {"moments_and_shares": "Hirshfeld's and Voronoi's, in our DFT code", "nearest_atoms_of_the_replaced_atom_Å": {"O": [2.45, 2.45, 2.45, 2.45, 2.45, 2.45]}, "by_charge": {"+2": {"is_settled": false, "nearest_atoms_Å": {"O": [2.17, 2.17, 2.3, 2.32, 2.33, 2.34]}, "guest_off_its_site_Å": 0.36, "largest_move_of_a_host_atom_Å": 0.95, "the_cell's_moment_μB": 0, "highest_filled_orbital": {"eV": -0.1, "percent_on_the_guest": 0}, "lowest_empty_orbital": {"eV": 4.76, "percent_on_the_guest": 1}}, "0": {"is_settled": false, "nearest_atoms_Å": {"O": [2.34, 2.34, 2.34, 2.34, 2.34, 2.34]}, "guest_off_its_site_Å": 0.0, "largest_move_of_a_host_atom_Å": 0.12, "the_cell's_moment_μB": 0, "highest_filled_orbital": {"eV": -0.07, "percent_on_the_guest": 0}, "lowest_empty_orbital": {"eV": 5.18, "percent_on_the_guest": 1}}, "-1": {"is_settled": false, "nearest_atoms_Å": {"O": [2.27, 2.32, 2.33, 2.33, 2.34, 2.34]}, "guest_off_its_site_Å": 0.01, "largest_move_of_a_host_atom_Å": 0.22, "the_cell's_moment_μB": 1, "moment_on_the_guest_μB": 0.0, "highest_filled_orbital": {"eV": 3.89, "percent_on_the_guest": 0}, "lowest_empty_orbital": {"eV": 5.16, "percent_on_the_guest": 1}}}}, "DD-RSH-CAM": {"moments_and_shares": "Hirshfeld's and Voronoi's, in our DFT code", "nearest_atoms_of_the_replaced_atom_Å": {"O": [2.45, 2.45, 2.45, 2.45, 2.45, 2.45]}, "by_charge": {"+2": {"is_settled": false, "nearest_atoms_Å": {"O": [2.17, 2.17, 2.29, 2.33, 2.33, 2.35]}, "guest_off_its_site_Å": 0.35, "largest_move_of_a_host_atom_Å": 1.01, "the_cell's_moment_μB": 0, "highest_filled_orbital": {"eV": -0.1, "percent_on_the_guest": 0}, "lowest_empty_orbital": {"eV": 6.22, "percent_on_the_guest": 1}}, "0": {"is_settled": false, "nearest_atoms_Å": {"O": [2.34, 2.35, 2.35, 2.35, 2.35, 2.35]}, "guest_off_its_site_Å": 0.0, "largest_move_of_a_host_atom_Å": 0.12, "the_cell's_moment_μB": 0, "highest_filled_orbital": {"eV": -0.08, "percent_on_the_guest": 0}, "lowest_empty_orbital": {"eV": 6.46, "percent_on_the_guest": 1}}, "-1": {"is_settled": false, "nearest_atoms_Å": {"O": [2.28, 2.33, 2.33, 2.34, 2.35, 2.35]}, "guest_off_its_site_Å": 0.01, "largest_move_of_a_host_atom_Å": 0.21, "the_cell's_moment_μB": 1, "moment_on_the_guest_μB": 0.0, "highest_filled_orbital": {"eV": 4.36, "percent_on_the_guest": 0}, "lowest_empty_orbital": {"eV": 6.46, "percent_on_the_guest": 1}}}}}, "structure": {"host": {"relaxed_in": "r²SCAN", "relaxed_by": "our DFT code", "cell": {"a": 11.379}, "sites": [["La", "8a", 0, 0, 0], ["La", "24d", 0.2789, 0, 0.25], ["O", "48e", 0.102, 0.1393, 0.6285]], "starting_structure": "a calculated one from the Materials Project"}, "defect_in_r²SCAN": {"supercell_vectors_Å": [[0.0, 0.0, -11.379], [0.0, 11.379, 0.0], [11.379, 0.0, 0.0]], "the_16_nearest_atoms_from_the_guest_by_charge_Å": {"+2, not settled": [["O", -0.87, 1.34, 1.43], ["O", -1.24, 0.85, -1.54], ["O", 1.65, 1.19, -1.05], ["O", 1.36, -1.76, -0.6], ["O", 1.61, -1.39, 0.89], ["O", -1.3, -1.58, 1.08], ["La", -2.64, 2.29, 0.0], ["La", 0.22, 2.6, -2.51], ["La", -2.27, -0.25, 2.85], ["La", 2.79, -0.17, -2.74], ["La", 0.23, -3.09, 2.42], ["La", -2.94, -0.27, -2.85], ["La", 0.25, 2.59, 3.18], ["La", 3.06, 2.91, 0.03], ["La", -2.61, -3.38, 0.0], ["O", -1.35, 3.97, -1.16]], "+1": [["O", 0.97, -1.42, -1.42], ["O", 1.34, -0.96, 1.51], ["O", -1.52, 1.13, -1.31], ["O", -1.57, -1.33, 1.05], ["O", 1.42, 1.49, -1.07], ["O", -1.1, 1.64, 1.24], ["La", 2.74, -2.39, -0.02], ["La", -0.08, -2.72, 2.48], ["La", 2.38, 0.12, -2.83], ["La", -2.6, 0.05, 2.78], ["La", -0.1, 2.93, -2.46], ["La", -3.02, 2.65, 0.0], ["La", 3.07, 0.12, 2.84], ["La", -0.11, -2.73, -3.17], ["La", -2.92, -3.06, -0.03], ["La", 2.75, 3.25, 0.01]], "0": [["O", -1.04, 1.51, 1.42], ["O", 1.42, -1.04, 1.5], ["O", 1.05, -1.5, -1.42], ["O", -1.42, 1.05, -1.51], ["O", -1.51, -1.42, 1.04], ["O", 1.5, 1.42, -1.05], ["La", 0.02, -2.8, 2.46], ["La", -2.46, -0.01, 2.8], ["La", 2.8, -2.47, -0.02], ["La", -2.8, 2.47, 0.02], ["La", 2.47, 0.02, -2.81], ["La", -0.02, 2.8, -2.47], ["La", 3.16, 0.02, 2.83], ["La", -3.16, -0.02, -2.83], ["La", 2.83, 3.16, 0.02], ["La", -2.83, -3.16, -0.02]], "-1": [["O", 1.43, -1.0, 1.43], ["O", 1.03, -1.5, -1.41], ["O", -1.49, -1.41, 1.05], ["O", -1.04, 1.51, 1.41], ["O", 1.5, 1.43, -1.04], ["O", -1.42, 1.04, -1.51], ["La", 2.8, -2.46, 0.0], ["La", -0.01, 2.8, -2.46], ["La", 2.47, 0.03, -2.79], ["La", -2.81, 2.46, 0.03], ["La", 0.09, -2.75, 2.53], ["La", -2.47, -0.02, 2.82], ["La", -3.14, -0.03, -2.82], ["La", -2.81, -3.16, 0.01], ["La", -0.02, -2.83, -3.14], ["La", 2.84, 3.15, 0.03]]}}}, "notes": {"on all the methods": ["Charges from +2 to −2 were calculated, in a supercell of 80 atoms whose images lie 11.4 Å apart. There, at one mean-value k-point, away from Γ, VASP relaxed 76 defect structures with PBEsol, and then, with r²SCAN, the best at each charge that the defect held. A relaxation stops, often at its first step in the second functional, once it is predicted to gain under 4 meV more in the first or 8 meV in the second (16 after its first step), and that gain is counted. One that runs out of steps may have up to 50 meV left. The size correction (after Kumagai and Oba) uses a static permittivity of 17.3. Of the structures in PBEsol, 20 began from random distortions on the reported site, at charges of +2, 0 and −1, and twelve of these came to no usable end. Where PBEsol left other forms near the best there, the lowest few were relaxed in r²SCAN too. Last, two in PBEsol began from the best structure of a nearby charge. That stage found no clearly lower state that is counted. Each of two sites of La had its own search through the charges. The numbers here are for the site La1, on which the defect costs least in r²SCAN, to within 0.1 eV, in mid-gap.", "The 4f electrons of Er are held in the core, so any band edge, level or trapping that they would bring is left out. Much of the conduction-band bottom lies on La, whose 4f levels r²SCAN misplaces, so the defect's levels are less sure than usual.", "The levels on the other site are only for information, and are from r²SCAN's energies in the first supercell, counted from HSE06's valence-band top. On La2 it costs 0.03 eV more in mid-gap, and has (+2/0) at 0.69 eV; (0/−1) at 4.58 eV.", "An electron that might trap itself beside it wasn't sought.", "This Er has no valence electron left to give once the defect's charge is 0, so at +2 the further holes are on the host's atoms.", "Only the nearest neighbours are listed, so longer bonds may be left out.", "An element's sites are numbered in the order in which the structure lists them.", "Every value leaves out spin–orbit coupling, which in r²SCAN hardly changes the host's gap.", "The host was relaxed with its symmetry kept. On a coarser k-mesh that both codes took, VASP's gap with the supercell's PAW files differs from our DFT code's in HSE06 by +0.018 eV (+0.4%), and in DD-RSH-CAM by −0.001 eV (+0.0%).", "DD-RSH-CAM's share of exact exchange comes from the electronic permittivity in r²SCAN, and wasn't made self-consistent. Fitted to the screening in the random-phase approximation on r²SCAN's bands, its inverse range is 1.35 Å⁻¹.", "The search can still miss a lower structure. In 91 settled defects of a random sample, twelve further random starting structures at each charge that they held lowered the least energy at some Fermi level by over 0.1 eV in 11, in r²SCAN's first supercell. The median of those falls was 0.4 eV (17% of the gap), and the largest 1.9 eV. Counting unstable charges too, 27 of 424 states fell by over 0.1 eV. This record's values include no such further random structures.", "To scale any error here, 0.1 eV is 2% of this crystal's gap in HSE06. The tests and other runs of ours that the methods' notes cite mostly used earlier builds of the programs."], "on r²SCAN": ["Aligned by the mean electrostatic potential, HSE06's valence-band top lies 0.67 eV below r²SCAN's, and its conduction-band bottom 0.35 eV above r²SCAN's, whose gap is 3.90 eV with the supercell's settings. Unless it is said below, a deep level stays put while those edges move, so its depth changes by that edge's shift.", "With r²SCAN, VASP also relaxed the states that are stable or nearly so in a larger supercell, of 160 atoms whose images lie 16.1 Å apart, and corrected them likewise. That changed their energies by 0.00 eV at +2, +0.02 eV at +1 with the hole trapped, 0.00 eV at 0 and +0.03 eV at −1. The results include those changes, while the structures and the relaxation that follows a capture are the first cell's. Any other charge takes the change of the nearest one that was repeated without a trapped carrier. Counting from the valence-band top, the first cell alone gave (+2/+1) unsettled at 0.33 eV; (+1/0) at 0.60 eV; (0/−1) at 4.56 eV.", "At the level (+1/0) the hole is localised on a pair of O that were 2.98 Å apart. Its energy is taken from the orbital that it empties, in the distorted cell with that orbital filled, since r²SCAN would spread it out, and moves with the valence-band top from r²SCAN to HSE06.", "At a charge of 0, it has 6 O at 2.32 Å, where La had 6 O at 2.45 Å. At a charge of −1, with one unpaired electron and 80% of the atoms' spin on four La, it has 6 O at 2.26 to 2.32 Å, where La had 6 O at 2.45 Å. At a charge of +2, it has 6 O at 2.15 to 2.32 Å, where La had 6 O at 2.45 Å, and lies 0.4 Å off the site, and 2 O atoms have moved 0.7 to 0.9 Å off their sites, and two O have formed a bond of 1.54 Å. At a charge of +1 the defect has the localised hole. It is shared by two O, which close from 2.98 to 2.64 Å and hold 45% and 36% of its orbital.", "At a charge of +1 the defect can capture an electron from the conduction-band bottom, which frees 4.34 eV. The atoms then move, by 3.2 amu^½ Å in mass-weighted distance, and give 1.09 eV to phonons, so the emission peaks at 3.24 eV. Of that relaxation, 0.30 eV is the correction for the cell's size, mostly for the ions' polarisation beyond it. The motion and its forces are only those within the cell. By the forces that set off that motion, the phonons' mean energy is 45 meV, and so the Huang–Rhys factor is 25. That makes the band 0.52 eV wide at half its height in the cold, and 0.62 eV at 300 K. The two states' parabolas cross 2.4 eV up, which is the classical barrier to capture without light. Any error in HSE06's gap passes into these energies. Stiff modes rule the phonons' mean energy, so the Huang–Rhys factor is a lower bound. This isn't the light of a transition within Er's own d or f shells, which wasn't calculated. In our tests of an earlier version of this method in GaN, emission peaks were 0.15 to 0.9 eV too low, or 4 to 26% of its gap.", "At a charge of +2, some of the holes are in a bond between the host's own O atoms. In r²SCAN the lowest such bond that we found in the perfect crystal, calculated likewise, has its own level (+2/0) 0.42 eV above the valence-band top. The defect's state in r²SCAN lies only 0.08 eV lower than it would with such holes in such bonds far away, so they are taken as the host's, and that method counts no charge from +2 up. By this method a hole also traps itself in the perfect crystal, by 0.36 eV, so no more than the rest of its depth binds it to the defect. Whether a charge more positive than +1 is stable isn't known, since that turns on an energy that this method can't give.", "These numbers aren't settled, and are only for information. With the Fermi level at the valence-band top, the formation energy came out at −1.04 eV at a charge of +2. Counted from the valence-band top, the runs put the level (+2/+1) at 0.35 eV.", "The level (0/−1) lies inside r²SCAN's own conduction band, and would leave the gap if it moved with that edge to HSE06's. HSE06 often makes so wide a gap too narrow, by a few tenths of an eV or, in the widest, by over 2 eV, so levels may lie further from one edge or both than is given, and one just inside the true gap may be missed. The edges' error also passes into the formation energies of charged states, and of those with a shallow or localised carrier.", "The formation energies count from the elements at 0 K, and not from a real growth, since a compound that limits that is held out so that predictions can be checked on it. So they don't tell how readily the defect forms, and may be below zero.", "Between the charges +2 and 0 this Er's Bader charge changes by only 0.03 e, so the carriers that make that difference probably lie mostly on the host's atoms.", "Between the charges 0 and −1 this Er's Bader charge changes by only 0.01 e, so the carriers that make that difference probably lie mostly on the host's atoms."], "on HSE06": ["Our DFT code then relaxed the perfect cell and five of the defect's structures in HSE06, on the same lattice. The perfect cell's atoms moved by up to 0.01 Å, which gained 0.01 eV, and the defect's structures were given the same moves beforehand. The valence-band top and the gap of 4.94 eV are HSE06's by our DFT code for the crystal's own cell, whose atoms were relaxed likewise, but on a k-mesh and with its symmetry kept. That widened the gap by 0.02 eV.", "At a charge of +2, some of the holes are in a bond between the host's own O atoms. In HSE06 the lowest such bond that we found in the perfect crystal, calculated likewise, has its own level (+2/0) 0.59 eV above the valence-band top. The defect's state in HSE06 lies about as low as it would with such holes in such bonds far away, so they are taken as the host's, and that method counts no charge from +2 up. Whether a charge more positive than 0 is stable isn't known.", "At each structure's end our DFT code searched for a lower electronic state, with the net spin free. The atoms were held in that search, so it can miss a state that is lower only once they have moved. For the states that count it found none more than 0.03 eV lower.", "At a charge of +1 the defect was also relaxed from the structure and spin that it has in DD-RSH-CAM, which gave no clearly lower state that it holds tightly.", "With r²SCAN, VASP also relaxed the states that are stable or nearly so in a larger supercell, of 160 atoms whose images lie 16.1 Å apart, and corrected them likewise. That changed their energies by 0.00 eV at +2, +0.02 eV at +1, 0.00 eV at 0 and +0.03 eV at −1. HSE06 wasn't run in that cell, and its energies at those charges are given the same changes. Any other charge takes the change of the nearest one that was repeated without a trapped carrier. Where its own hole is spread and not trapped, that state takes the change of the one without it.", "As the Fermi level rises through the gap, the defect's charge seems to go from +2 to 0, then −1. (+2/0) isn't settled, and came out 0.59 eV above the valence-band top and 4.35 eV below the conduction-band bottom. It takes more than one electron at once (negative U), and there the charge +1 lies 0.33 eV higher. (0/−1) lies 4.69 eV above the valence-band top and 0.25 eV below the conduction-band bottom.", "Counting from the valence-band top, the study from r²SCAN's energies, in HSE06's gap of 4.92 eV on r²SCAN's structure, has (+2/+1) unsettled at 0.35 eV; (+1/0) at 0.59 eV; (0/−1) at 4.58 eV. That study's energy at a charge of +1 isn't plain r²SCAN's, whose self-interaction tends to spread a carrier. The trapped hole's energy is taken from its orbital, as calculated in the same structure without that carrier. Not all of that study's levels are settled.", "At a charge of 0, it has 6 O at 2.34 Å, where La had 6 O at 2.45 Å. At a charge of −1, with one unpaired electron and 77% of the atoms' spin on four La, it has 6 O at 2.27 to 2.34 Å, where La had 6 O at 2.45 Å. At a charge of +2, it has 6 O at 2.17 to 2.34 Å, where La had 6 O at 2.45 Å, and lies 0.4 Å off the site, and one O atom has moved 1.0 Å off its site, and two O have formed a bond of 1.50 Å.", "The defect's own relaxation in HSE06 gained 0.08 eV at +2, 0.03 eV at +1, 0.01 eV at 0 and 0.03 eV at −1. With self-interaction taken out, the study in r²SCAN traps a hole 0.59 eV from the valence-band top, at a charge of +1. Methods can differ by half an eV or more on such a carrier, even on one structure.", "The following capture's numbers are only for information, and aren't settled, since one of its two states isn't counted as stable. At a charge of +2 the defect can capture an electron from the conduction-band bottom, which frees 4.02 eV. Of that relaxation, 0.30 eV is the correction for the cell's size, mostly for the ions' polarisation beyond it. The motion and its forces are only those within the cell. By the forces that set off that motion, the phonons' mean energy is 30 meV, and so the Huang–Rhys factor is 126. That makes the band 0.79 eV wide at half its height in the cold, and 1.10 eV at 300 K. The two states' parabolas cross 0.00 eV up, which is the classical barrier to capture without light. Any error in HSE06's gap passes into these energies. This capture is at the level (+2/+1), 0.92 eV above the valence-band top and 4.02 eV below the conduction-band bottom. That isn't among the levels above, since the state at a charge of +1 misses being stable by 0.33 eV where it comes nearest. In that state, with one unpaired electron and 89% of the atoms' spin on two O, it has 6 O at 2.25 to 2.37 Å, where La had 6 O at 2.45 Å.", "HSE06 often makes so wide a gap too narrow, by a few tenths of an eV or, in the widest, by over 2 eV, so levels may lie further from one edge or both than is given, and one just inside the true gap may be missed."], "on DD-RSH-CAM": ["Our DFT code then relaxed the perfect cell and five of the defect's structures in DD-RSH-CAM, on the same lattice. The perfect cell's atoms moved by up to 0.01 Å, which gained 0.02 eV, and the defect's structures were given the same moves beforehand. The valence-band top and the gap of 6.22 eV are DD-RSH-CAM's by our DFT code for the crystal's own cell, whose atoms were relaxed likewise, but on a k-mesh and with its symmetry kept. That widened the gap by 0.03 eV. DD-RSH-CAM's share of exact exchange falls from 100% at short range to 25% at long range, which is the inverse of the crystal's electronic permittivity, and is half way between at 0.4 Å.", "At a charge of +2, some of the holes are in a bond between the host's own O atoms. In DD-RSH-CAM the lowest such bond that we found in the perfect crystal, calculated likewise, has its own level (+2/0) 1.57 eV above the valence-band top. The defect's state in DD-RSH-CAM lies about as low as it would with such holes in such bonds far away, so they are taken as the host's, and that method counts no charge from +2 up. Whether a charge more positive than 0 is stable isn't known.", "At each structure's end our DFT code searched for a lower electronic state, with the net spin free. The atoms were held in that search, so it can miss a state that is lower only once they have moved. For the states that count it found none more than 0.03 eV lower.", "At a charge of +1 the defect was also relaxed from the structure and spin that it has in HSE06, which gave no clearly lower state that it holds tightly.", "With r²SCAN, VASP also relaxed the states that are stable or nearly so in a larger supercell, of 160 atoms whose images lie 16.1 Å apart, and corrected them likewise. That changed their energies by 0.00 eV at +2, +0.02 eV at +1, 0.00 eV at 0 and +0.03 eV at −1. DD-RSH-CAM wasn't run in that cell, and its energies at those charges are given the same changes. Any other charge takes the change of the nearest one that was repeated without a trapped carrier. Where its own hole is spread and not trapped, that state takes the change of the one without it.", "As the Fermi level rises through the gap, the defect's charge seems to go from +2 to 0, then −1. (+2/0) isn't settled, and came out 1.59 eV above the valence-band top and 4.63 eV below the conduction-band bottom. It takes more than one electron at once (negative U), and there the charge +1 lies 0.16 eV higher. (0/−1) lies 5.60 eV above the valence-band top and 0.62 eV below the conduction-band bottom.", "Counting from the valence-band top, the study from r²SCAN's energies, in HSE06's gap of 4.9 eV, has (+2/+1) unsettled at 0.35 eV; (+1/0) at 0.59 eV; (0/−1) at 4.58 eV. That puts (+1/0) 4.34 eV and (0/−1) 0.34 eV below HSE06's conduction-band bottom. That study's energy at a charge of +1 isn't plain r²SCAN's, whose self-interaction tends to spread a carrier. The trapped hole's energy is taken from its orbital, as calculated in the same structure without that carrier. Not all of that study's levels are settled.", "At a charge of 0, it has 6 O at 2.35 Å, where La had 6 O at 2.45 Å. At a charge of −1, with one unpaired electron and 77% of the atoms' spin on four La, it has 6 O at 2.28 to 2.35 Å, where La had 6 O at 2.45 Å. At a charge of +2, it has 6 O at 2.17 to 2.35 Å, where La had 6 O at 2.45 Å, and lies 0.4 Å off the site, and one O atom has moved 1.0 Å off its site, and two O have formed a bond of 1.47 Å.", "The defect's own relaxation in DD-RSH-CAM gained 0.14 eV at +2, 0.23 eV at +1, 0.02 eV at 0 and 0.05 eV at −1. With self-interaction taken out, the study in r²SCAN traps a hole 0.59 eV from the valence-band top, at a charge of +1. Methods can differ by half an eV or more on such a carrier, even on one structure.", "The following capture's numbers are only for information, and aren't settled, since one of its two states isn't counted as stable. At a charge of +2 the defect can capture an electron from the conduction-band bottom, which frees 4.47 eV. Its luminescence isn't settled, since a carrier has a wide orbital, which in so small a cell gains too much by exchange with itself, so these numbers are only for information. The atoms then move, by 7.1 amu^½ Å in mass-weighted distance, and give 4.02 eV to phonons, so the emission peaks at 0.45 eV. Of that relaxation, 0.29 eV is the correction for the cell's size, mostly for the ions' polarisation beyond it. The motion and its forces are only those within the cell. By the forces that set off that motion, the phonons' mean energy is 19 meV, and so the Huang–Rhys factor is 213. That makes the band 0.65 eV wide at half its height in the cold, and 1.10 eV at 300 K. The two states' parabolas cross 0.01 eV up, which is the classical barrier to capture without light. Any error in DD-RSH-CAM's gap passes into these energies. This capture is at the level (+2/+1), 1.75 eV above the valence-band top and 4.47 eV below the conduction-band bottom. That isn't among the levels above, since the state at a charge of +1 misses being stable by 0.16 eV where it comes nearest. In that state, with one unpaired electron and 88% of the atoms' spin on one O, it has 6 O at 2.21 to 2.44 Å, where La had 6 O at 2.45 Å.", "In our tests on oxides of Zn, Cd or main-group metals, DD-RSH-CAM's gap was usually wider than the measured one, in nine of them by 0.7 eV on average. So this gap may be too wide, and levels may lie nearer one edge or both than is given."]}, "run_times": ["HSE06 single point, with a search for lower states, in our DFT code (80 atoms): 20 s on one H100.", "HSE06 relaxation, with a search for lower states, in our DFT code (80 atoms): 20 s on one H100.", "HSE06 band edges of the host in our DFT code (40 atoms): 65 s on 16 vCPUs (Intel Xeon).", "HSE06 relaxation of the host's own cell in our DFT code (40 atoms): 213 s on 8 vCPUs (Intel Xeon).", "HSE06 band edges of the host in our DFT code (40 atoms): 107 s on 8 vCPUs (AMD EPYC).", "HSE06 relaxation, with a search for lower states, in our DFT code, 6 runs (80 atoms): 1,600 to 4,741 s each on 8 vCPUs (AMD EPYC, Intel Xeon).", "DD-RSH-CAM single point, with a search for lower states, in our DFT code, 2 runs (80 atoms): 868 to 2,447 s each on 8 vCPUs (AMD EPYC).", "DD-RSH-CAM relaxation, with a search for lower states, in our DFT code, 7 runs (80 atoms): 792 to 16,738 s each on 8 vCPUs (AMD EPYC, Intel Xeon).", "DD-RSH-CAM band edges of the host in our DFT code (40 atoms): 56 s on 16 vCPUs (AMD EPYC).", "DD-RSH-CAM relaxation of the host's own cell in our DFT code (40 atoms): 200 s on 8 vCPUs (AMD EPYC).", "DD-RSH-CAM band edges of the host in our DFT code (40 atoms): 292 s on 8 vCPUs (Intel Xeon).", "HSE06 single point, with a search for lower states, in our DFT code (80 atoms): 737 s on 8 vCPUs (AMD EPYC).", "HSE06 single point of a reference in our DFT code, 2 runs (2 to 4 atoms): 30 to 67 s each on 8 vCPUs (AMD EPYC).", "r²SCAN single point, with a search for lower states, in our DFT code, 5 runs (80 atoms): 84 to 157 s each on 8 vCPUs (AMD EPYC, Intel Xeon).", "r²SCAN single point of a reference in our DFT code, 2 runs (2 to 4 atoms): 5 s each on 8 vCPUs (AMD EPYC)."]}